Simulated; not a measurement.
{"formula": "SrPtIrO6", "space_group": "P312", "property": "phonon spectrum", "method": {"name": "harmonic phonons by finite displacements in r²SCAN", "program": "The DFT code for the forces and phonopy 4.13 for the interpolation, with our own scripts for the force constants and sums", "known_error": "In our tests of r²SCAN on magnetic insulators, mostly with a U, the highest optical frequency at Γ, without any longitudinal shift, was typically 1% from the measured one and at worst 35% (17 crystals), and the entropy, which lacks the spins' part, up to 22% too low (4)."}, "notes": ["The force constants are from frozen waves at 4 distinct wavevectors, on a superlattice that is at least 10 Å across.", "The LO–TO splitting is from Born charges and ε∞ found by perturbation theory with PBEsol+U, on the crystal as relaxed in PBEsol+U, with a U of 2.5 eV on Ir, so the longitudinal modes and the highest frequency are less sure than the rest.", "The sums over the modes are given whether or not the crystal survives to each temperature, and leave out anharmonicity, thermal expansion and the spins' part.", "An instability between the calculated wavevectors could be missed, as could a weak one to a uniform strain.", "The Debye temperature is that of a Debye spectrum with the same mean frequency, and can lie far from the usual one, which rests on the sound waves.", "The dispersion's lines are in the reciprocal axes of the conventional cell, and run from Γ up to the wave that doubles the primitive cell. A point with * is interpolated, which is least sure for the lowest branches, and can make a real mode imaginary. At ζ = 0 the longitudinal modes have their shift for that direction.", "The values leave out spin–orbit coupling.", "The remaining notes are on the crystal's structure and ground state.", "The magnetic orders were compared without spin–orbit coupling, which is strong on Ir, and can change which is lowest.", "r²SCAN can choose the wrong magnetic order, or give one to a crystal that really has none."], "caution": "The crystal's structure or ground state is in some doubt; see the notes after the results.", "values": {"has_imaginary_modes": false, "highest_frequency_cm-1": 687, "optical_frequencies_at_gamma_cm-1": [123, 123, 127, 164, 235, 235, 241, 267, 267, 307, 307, 338, 524, 526, 526, 565, 569, 569, 569, 569, 587, 599, 599, 687], "frequencies_at_zone_boundary_cm-1": {"L": [46, 65, 98, 113, 124, 131, 161, 187, 213, 234, 237, 282, 297, 329, 343, 510, 525, 534, 564, 569, 578, 590, 592, 596, 622, 624, 666], "A": [53, 53, 76, 110, 110, 166, 178, 227, 227, 247, 263, 263, 316, 316, 330, 525, 530, 530, 566, 566, 575, 575, 585, 589, 589, 647, 675], "M": [55, 75, 90, 113, 116, 135, 164, 177, 215, 242, 250, 268, 306, 323, 342, 512, 530, 533, 548, 575, 577, 579, 594, 598, 607, 653, 668]}, "dispersion_cm-1": {"(ζ, 0, 0)": {"ζ = 0": [0, 0, 0, 123, 127, 128, 164, 235, 235, 241, 267, 267, 307, 309, 338, 524, 526, 550, 565, 569, 569, 569, 571, 587, 599, 627, 687], "ζ = 1/4*": [25, 50, 92, 112, 124, 130, 146, 217, 218, 248, 255, 270, 309, 316, 339, 517, 530, 541, 554, 569, 573, 577, 584, 597, 599, 638, 680], "ζ = 1/2": [55, 75, 90, 113, 116, 135, 164, 177, 215, 242, 250, 268, 306, 323, 342, 512, 530, 533, 548, 575, 577, 579, 594, 598, 607, 653, 668]}, "(ζ, ζ, 0)": {"ζ = 0": [0, 0, 0, 123, 127, 128, 164, 235, 235, 241, 267, 267, 307, 309, 338, 524, 526, 550, 565, 569, 569, 569, 571, 587, 599, 627, 687], "ζ = 1/3*": [76, 78, 102, 107, 108, 135, 169, 172, 197, 235, 264, 276, 306, 313, 346, 502, 523, 544, 550, 575, 576, 579, 585, 599, 631, 645, 667], "ζ = 1/2": [55, 75, 90, 113, 116, 135, 164, 177, 215, 242, 250, 268, 306, 323, 342, 512, 530, 533, 548, 575, 577, 579, 594, 598, 607, 653, 668]}, "(0, 0, ζ)": {"ζ = 0": [0, 0, 0, 123, 123, 158, 165, 235, 235, 244, 267, 267, 307, 307, 338, 524, 526, 526, 569, 569, 569, 569, 587, 599, 599, 611, 687], "ζ = 1/4*": [35, 36, 55, 117, 118, 164, 170, 230, 232, 245, 263, 266, 310, 314, 334, 525, 527, 529, 565, 567, 572, 574, 586, 593, 596, 627, 683], "ζ = 1/2": [53, 53, 76, 110, 110, 166, 178, 227, 227, 247, 263, 263, 316, 316, 330, 525, 530, 530, 566, 566, 575, 575, 585, 589, 589, 647, 675]}}, "density_of_states": {"bin_width_cm-1": 40, "percent_of_modes": [1, 7, 9, 8, 3, 7, 8, 6, 6, 0, 0, 0, 3, 10, 20, 6, 4, 0]}, "mean_frequency_cm-1": 365, "mean_frequency_by_element_cm-1": {"Sr": 125, "Pt": 192, "Ir": 199, "O": 461}, "debye_temperature_of_the_mean_frequency_K": 699, "widest_gap_cm-1": 151, "branch_groups": [{"branches": 15, "range_cm-1": [0, 351], "kinetic_energy_percent": {"O": 44, "Sr": 20, "Ir": 18, "Pt": 18}}, {"branches": 11, "range_cm-1": [502, 653], "kinetic_energy_percent": {"O": 94}}, {"branches": 1, "range_cm-1": [666, 687], "kinetic_energy_percent": {"O": 100}}], "zero_point_energy_meV_per_atom": 67.8, "vibrational_free_energy_meV_per_atom": {"50 K": 67, "100 K": 65, "200 K": 55, "298 K": 38, "600 K": -51, "1000 K": -224}, "vibrational_entropy_J_per_K_mol_atoms": {"50 K": 2.0, "100 K": 5.9, "200 K": 13.6, "298 K": 20.3, "600 K": 35.2, "1000 K": 47.3}, "isochoric_heat_capacity_J_per_K_mol_atoms": {"50 K": 3.6, "100 K": 8.0, "200 K": 14.7, "298 K": 18.7, "600 K": 23.0, "1000 K": 24.2}, "isochoric_specific_heat_at_298_K_J_per_g_K": 0.295, "mean_on_site_force_constant_N_per_m": {"Sr": 91, "Pt": 654, "Ir": 714, "O": 227}, "rms_displacement_along_one_axis_at_298_K_Å": {"Sr": 0.089, "Pt": 0.069, "Ir": 0.07, "O": 0.094}, "rms_displacement_along_one_axis_at_0_K_Å": {"Sr": 0.041, "Pt": 0.028, "Ir": 0.028, "O": 0.056}, "rms_displacement_by_axis_at_298_K_Å": {"Sr": {"c": 0.079, "perpendicular to c": 0.093}, "Pt": {"c": 0.083, "perpendicular to c": 0.061}, "Ir": {"c": 0.085, "perpendicular to c": 0.061}, "O": {"c": 0.106, "perpendicular to c": 0.088}}}, "structure": {"cell": {"a": 5.242, "c": 5.329}, "sites": [["Sr", "1a", 0, 0, 0], ["Pt", "1d", "1/3", "2/3", 0.5], ["Ir", "1f", "2/3", "1/3", 0.5], ["O", "6l", 0.3734, 0.0083, 0.6988]], "relaxed_in": "r²SCAN", "starting_structure": "a calculated one from the Alexandria database"}, "ground_state": {"method": "r²SCAN", "program": "dft", "energy_above_hull_meV_per_atom": 0, "magnetic_order": "antiferromagnetic"}, "notes_on_the_results": {"notes": ["The optical frequencies at Γ are without the shift of the longitudinal modes, which takes none above the highest.", "The zone's boundary is listed only where a wave doubles the cell. The softest mode there has 30% of its kinetic energy on Ir, 29% on Pt, 25% on Sr and 17% on O, and moves the atoms mostly perpendicular to c.", "The forces are those of its calculated antiferromagnetic order at 0 K.", "The remaining notes are on the crystal's structure and ground state.", "Without a U, the gap in r²SCAN of a compound with moments on an open d shell can be several times too narrow."]}, "run_times": {"this_property": ["r²SCAN single point, 47 runs (spin-polarised): from 27 s (18 atoms, 256 k-points) to 2.3 min (36 atoms, 128 k-points) on 16 vCPUs (AMD EPYC), summing to 71 min.", "PBEsol+U single point, 10 runs (18 atoms, spin-polarised): from 8 s (32 k-points, light settings) to 27 s (192 k-points) on 4 vCPUs (AMD EPYC), summing to 2.7 min.", "PBEsol+U search for the lowest filling of the orbitals, 2 runs (18 atoms, 12 k-points, spin-polarised, light settings): 5 to 6 s each on 4 vCPUs (AMD EPYC).", "PBEsol+U relaxation (18 atoms, 75 k-points, spin-polarised, 5 steps): 10 s on 16 vCPUs (AMD EPYC).", "PBEsol+U single point with band energies, 2 runs (18 atoms, 196 k-points, spin-polarised): 17 s (bands at 28 k-points) and 25 s (bands at 70 k-points) on 16 vCPUs (AMD EPYC).", "PBEsol+U DFPT permittivity and Born charges with their ground state (18 atoms, 196 k-points, further k-points of its own for the field's response, spin-polarised): 87 s on 16 vCPUs (AMD EPYC).", "phonopy, phonon spectrum and thermal properties from given force constants (9 atoms): 3 s on 4 vCPUs (AMD EPYC).", "phonopy, phonon density of states from given force constants (9 atoms): 2 s on 4 vCPUs (AMD EPYC).", "phonopy, phonon dispersion from given force constants (9 atoms): 2 s on 4 vCPUs (AMD EPYC).", "Together these used 20 vCPU-hours."]}}